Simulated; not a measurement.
{"formula": "Mg2Pd3Pt", "space_group": "Cmmm", "property": "optical response and colour of a metal", "method": {"name": "r²SCAN", "program": "dft", "known_error": "In our tests on 21 metals, its reflectance near 633 nm missed the measured one by 4 percentage points in the median, but by 19 to 28 in copper, TiN and AuAl₂, and in an earlier test by 38 in VN."}, "notes": ["The spectrum is that of independent particles, without local fields or spin–orbit coupling. The free electrons' damping isn't calculated, but taken as 0.1 eV. The transitions between bands are smeared by 0.1 eV, and their lifetimes, which would smooth peaks and dips, are left out.", "A reflectance is a flat surface's at normal incidence, and the colour is that of its mirror reflection in daylight. They and ε are means over polarisations. The film is free-standing and has that mean ε, and the sunlight is AM1.5G. The sphere is far smaller than the wavelength, and a value for a range is a mean over photon energy.", "The lowest plasmon is taken as the first energy at which ε₁ rises through zero with an ε₂ under 2, or under 5 if that zero is sharp."], "values": {"unscreened_plasma_energy_of_free_electrons_eV": 5.15, "least_unscreened_plasma_energy_over_polarisations_eV": 4.32, "polarisation_of_plasmon_and_onset": "along a", "lowest_plasmon_eV": null, "interband_onset_eV": null, "reflectance_percent": {"450 nm": 57, "550 nm": 61, "633 nm": 61, "650 nm": 61}, "permittivity_at_633_nm": {"ε1": -6.3, "ε2": 20}, "interband_ε2": {"0.5 eV": 50, "0.75 eV": 41, "1 eV": 36, "1.25 eV": 24, "1.5 eV": 23, "2 eV": 19, "3 eV": 10, "5 eV": 5.4}, "plasmonic_quality_−ε1/ε2_at_633_nm": 0.32, "colour_CIELAB": {"L*": 82, "a*": -1, "b*": 3, "C*": 3}, "sunlight_absorbed_by_an_opaque_piece_percent": 35, "daylight_through_a_10_nm_film_percent": 24, "width_of_hyperbolic_range_eV": 0.0, "absorption_of_a_small_sphere_in_water_um2_per_um3": {"400 to 700 nm": 19, "700 to 1350 nm": 5.0}, "mean_interband_ε2_from_800_to_2500_nm": 34}, "structure": {"cell": {"a": 4.008, "b": 12.217, "c": 3.78}, "sites": [["Mg", "4i", 0, 0.3437, 0], ["Pd", "2c", 0.5, 0, 0.5], ["Pd", "4j", 0, 0.1693, 0.5], ["Pt", "2a", 0, 0, 0]], "relaxed_in": "r²SCAN", "starting_structure": "a calculated one from the Alexandria database"}, "ground_state": {"method": "r²SCAN", "program": "dft", "energy_above_hull_meV_per_atom": 28, "magnetic_order": "none"}, "notes_on_the_results": {"notes": ["The free electrons' plasma energy is 5.15 eV (5.9 along a, 4.3 along b and 5.1 along c). The plasmon is given for light polarised along a, where the crystal conducts best. That polarisation's ε₁ first rises through zero at 7.56 eV, but with an ε₂ of 2.7 that is too damped to count as a plasmon. With such a loss a zero counts only if its width is under a fifth of its energy, and this one's width is 7.40 eV. That polarisation has no plasmon up to 24 eV.", "For light polarised along a, the ε₂ of the transitions between bands is already over 1 at 0.3 eV, the lowest energy that is looked at, so no onset is given.", "At 633 nm, depending on the polarisation, it reflects 58% along a, 61% along b and 63% along c, a contrast of 5 points.", "The absorption of a small sphere of it in water has no strong, clear peak between 0.5 and 5 eV, but rises to 87 μm² per μm³ by 5 eV. The sphere's plasmon needs ε₁ near −3.5 and a small ε₂.", "From 7.13 eV to 7.56 eV, ε₁ is negative for one polarisation and positive for another, and that is the widest of several such stretches. But to count as hyperbolic it has to be larger in size than ε₂ in both, and no such range is 0.05 eV wide. Within that stretch it comes nearest at 7.37 eV, where ε is −0.10 + 2.7i along a, 0.18 + 2.9i along b and −0.16 + 2.7i along c."]}, "run_times": {"this_property": ["r²SCAN single point with independent-particle optics (6 atoms, 648 k-points, 49 empty bands, k·p interpolation between the k-points): 7.3 min on 4 vCPUs (AMD EPYC)."]}}